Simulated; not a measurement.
{"formula": "MgIn2S4", "space_group": "Imma", "property": "the elastic constants, and the bulk, shear and Young's moduli", "method": {"name": "small strains, starting from the crystal as relaxed in PBE", "program": "our DFT code", "run_in": "PBE", "as_run": ["Our DFT code strained the relaxed crystal, in PBE."], "by_quantity": ["elastic constant C₁₁, elastic constant C₁₂, elastic constant C₁₃, elastic constant C₃₃, elastic constant C₄₄, elastic constant C₆₆: PBE; in the model cell's axes, which needn't be the real crystal's"], "in_general": "The cell is strained slightly along each independent direction, its atoms are relaxed, and the elastic constants are read from the stresses, in the ground state's own method and magnetic order. The moduli are Hill's means for a dense polycrystal at 0 K. They say how a perfect crystal gives at first, and nothing of when it yields or breaks. Our DFT code, VASP or ABINIT gives the forces and stresses, and our own scripts fit the constants to them. Outside our DFT code they also relax the atoms, and they correct VASP's stress for its cutoff.", "caveats": ["The real crystal is a cubic spinel that is mostly inverse, with Mg and In mixed on the octahedral sites. This is an ordered model of the wholly inverse one, in Imma, whose a and b axes lie at 45° to the cube's."]}, "notes": ["Our DFT code strained the relaxed crystal, in PBE."], "structure": {"cell": {"a": 7.721, "b": 7.648, "c": 10.818}, "sites": [["Mg", "4a", 0, 0, 0], ["In", "4c", 0.25, 0.25, 0.25], ["In", "4e", 0, 0.25, 0.6152], ["S", "8h", 0, 0.0123, 0.2409], ["S", "8i", 0.2271, 0.25, 0.0083]], "relaxed_in": "PBE", "starting_structure": "a guess, made by putting its elements into the structure of NiFe2O4 from the Materials Project"}, "values": {"bulk_modulus_in_GPa": 65, "shear_modulus_in_GPa": 26, "Young's_modulus_in_GPa": 69}, "notes_on_the_results": {"notes": ["Elastic constants in GPa (atoms relaxed under strains of about 1%, x along a and y in the plane of a and b): C₁₁ = 113, C₁₂ = 32.3, C₁₃ = 56.0, C₂₂ = 103, C₂₃ = 55.0, C₃₃ = 85.2, C₄₄ = 37.1, C₅₅ = 39.0, C₆₆ = 14.5.", "A polycrystal, by Hill's mean: bulk modulus 65.3 GPa, shear modulus 25.9 GPa, Young's modulus 68.7 GPa, Poisson's ratio 0.32."]}, "run_times": {"this_calculation": ["Our DFT code, PBE relaxation in a fixed cell for the elastic constants, 7 runs (14 atoms, 192 k-points): from 8 s (3 steps) to 22 s (4 steps) on 16 vCPUs (AMD EPYC), summing to 1.9 min."]}}